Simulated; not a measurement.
{"formula": "ErPtSb", "space_group": "F-43m", "property": "lattice thermal conductivity", "of": {"temperature_K": 300}, "method": {"name": "the phonons' Boltzmann equation with three-phonon, four-phonon and isotope scattering, and wave-like tunnelling between branches, on forces from r²SCAN", "program": "Our DFT code, phono3py 4.13 and FourPhonon 1.3, with our own scripts for the force constants", "known_error": "In our test of r²SCAN near 300 K on 44 crystals that are bonded in three dimensions, it lay typically 13% above single crystals' measured values and 50% above polycrystals', and one in ten was off by a factor of 2."}, "notes": ["The crystal is taken as perfectly ordered, and any mixing of its elements on one kind of site, as in a solid solution, would usually lower the conductivity, and greatly if their masses differ widely.", "The conductivity is a mean over directions, for the perfect lattice as it is at 0 K, whether or not that survives to this temperature.", "The force constants were fitted to the forces in 78 randomly displaced supercells, with Born charges found by perturbation theory in our DFT code with r²SCAN.", "The strongest bonds set the cubic forces' share, which says little of a loosely held atom.", "The carriers' medians are weighted by the heat that each mode carries, and that of the free path needn't be the product of the other two. These medians follow whichever modes still carry the heat, so more scattering can raise them.", "Branches are counted from the lowest at each wavevector.", "The phonons' mesh has 4,913 wavevectors, and a listed mode's share of the heat is that of all its equivalent wavevectors together. The modes nearest Γ also stand for the longer waves that the mesh misses, so their shares, and those of the lowest frequencies, depend on the mesh.", "Tunnelling between branches is in the conductivity, and is left out of the shares of the heat and of the medians.", "The grains' walls are taken to scatter every phonon.", "The 4f levels of Er, which scatter phonons and hold heat in a real crystal, are left out.", "Wavevectors q are in the reciprocal axes of the conventional cell.", "Our tests of these vibrations against measurement had no crystal with a partly filled 4f shell in the core.", "The values leave out spin–orbit coupling.", "The remaining notes are on the crystal's structure and ground state.", "Er is calculated as trivalent, with its 4f electrons held in the core, so their moment and levels are left out. Its PAW file is pslibrary's, regenerated with an added f projector that was set by agreement with VASP.", "The ground state's band edges weren't searched for again with spin–orbit coupling, so its gap with that may be too wide. The ground state's two gaps alone don't show whether spin–orbit coupling has inverted the bands.", "With spin–orbit coupling a gap in r²SCAN is usually too narrow, unless the bands are inverted, so it needn't be nearer the real one than the gap without.", "The ground state's values with spin–orbit coupling are our DFT code's without it, plus the changes that VASP finds in r²SCAN, since our DFT code can't add it with our PAW files that hold 4f electrons in the core."], "caution": "The crystal's structure or ground state is in some doubt; see the notes after the results.", "structure": {"cell": {"a": 6.53}, "sites": [["Er", "4a", 0, 0, 0], ["Pt", "4c", 0.25, 0.25, 0.25], ["Sb", "4b", 0.5, 0.5, 0.5]], "relaxed_in": "r²SCAN", "starting_structure": "a calculated one from the Materials Project"}, "values": {"conductivity_W_per_m_K": 6.7, "isotopically_pure_conductivity_W_per_m_K": 6.7, "conductivity_in_100_nm_grains_W_per_m_K": 4.5, "frequency_below_which_heat_is_carried_in_100_nm_grains_cm-1": {"50%": 71, "90%": 134}, "percent_of_heat_by_the_lowest_three_branches_in_100_nm_grains": 61, "lattice_thermal_diffusivity_mm2_per_s": 3.9, "isochoric_heat_capacity_MJ_per_m3_K": 1.73, "heat_carriers": {"median_free_path_nm": 27, "median_speed_km_per_s": 1.8, "median_lifetime_ps": 15, "percent_of_heat_capacity_that_carries_half_the_heat": 2.9}, "frequency_below_which_heat_is_carried_cm-1": {"50%": 56, "90%": 128}, "percent_of_heat_by_frequency_cm-1": {"0 to 20": 11, "20 to 40": 24, "40 to 60": 19, "60 to 80": 14, "80 to 100": 4, "100 to 120": 11, "120 to 140": 12, "over 140": 5}, "percent_of_heat_by_branch": {"1": 25, "2": 19, "3": 29, "4": 8, "5": 7, "6": 8, "7 to 9": 5}, "modes_that_carry_the_most_heat": [{"branch": 3, "at": "q = (2/17, 0, 0)", "equivalent_wavevectors": 6, "frequency_cm-1": 24, "speed_km_per_s": 3.9, "lifetime_ps": 140, "percent_of_heat": 4.0}, {"branch": 3, "at": "q = (1/17, 1/17, 1/17)", "equivalent_wavevectors": 8, "frequency_cm-1": 21, "speed_km_per_s": 4.0, "lifetime_ps": 78, "percent_of_heat": 3.3}, {"branch": 3, "at": "q = (3/17, 1/17, 1/17)", "equivalent_wavevectors": 24, "frequency_cm-1": 39, "speed_km_per_s": 3.7, "lifetime_ps": 38, "percent_of_heat": 2.9}, {"branch": 2, "at": "q = (1/17, 1/17, 1/17)", "equivalent_wavevectors": 8, "frequency_cm-1": 11, "speed_km_per_s": 2.1, "lifetime_ps": 230, "percent_of_heat": 2.7}, {"branch": 1, "at": "q = (1/17, 1/17, 1/17)", "equivalent_wavevectors": 8, "frequency_cm-1": 11, "speed_km_per_s": 2.1, "lifetime_ps": 230, "percent_of_heat": 2.7}, {"branch": 1, "at": "q = (2/17, 2/17, 0)", "equivalent_wavevectors": 12, "frequency_cm-1": 18, "speed_km_per_s": 2.0, "lifetime_ps": 150, "percent_of_heat": 1.9}, {"branch": 3, "at": "q = (2/17, 2/17, 0)", "equivalent_wavevectors": 12, "frequency_cm-1": 34, "speed_km_per_s": 3.8, "lifetime_ps": 40, "percent_of_heat": 1.8}, {"branch": 3, "at": "q = (4/17, 2/17, 0)", "equivalent_wavevectors": 24, "frequency_cm-1": 51, "speed_km_per_s": 3.4, "lifetime_ps": 25, "percent_of_heat": 1.4}], "heat_capacity_weighted_anharmonic_linewidth_percent_of_frequency": 0.78, "cubic_forces_at_classical_thermal_displacements_percent_of_harmonic": 16, "four_phonon_percent_of_heat_carrying_phonons_scattering": 8, "tunnelling_percent_of_conductivity": 1}, "ground_state": {"method": "r²SCAN", "program": "our DFT code", "energy_above_hull_meV_per_atom": 0, "magnetic_order_without_4f_moments": "none"}, "notes_on_the_results": {"notes": ["The conductivity would be 9% higher without four-phonon scattering, and 1% higher in the relaxation-time approximation.", "Our own correction for the longest sound waves, which phono3py's mesh samples poorly, gives 8% of the conductivity.", "By the fitted force constants, the lowest optical mode at Γ is 130 cm⁻¹, with 58% of its kinetic energy on Pt, 30% on Sb and 13% on Er; and the lowest mode of the waves that double the cell, at L, is 65 cm⁻¹, moving the atoms mostly across the wavevector, with 65% of its kinetic energy on Pt and 27% on Er. A mode can be low because its atoms are heavy, so these shares needn't show which atom is held most loosely.", "A separate calculation of its harmonic spectrum, by frozen waves, found no imaginary mode at its own wavevectors.", "The remaining notes are on the crystal's structure and ground state.", "Without spin–orbit coupling, a narrow gap in r²SCAN of a compound of Sb, Te, Hg or Tl can be too wide as well as too narrow."]}, "run_times": {"this_property": ["Drawing of randomly displaced supercells: 1 s on 4 vCPUs (AMD EPYC).", "Our DFT code, r²SCAN single point, 76 runs: from 12 s (24 atoms, 3×3×3 k-mesh) to 72 s (30 atoms, 80 k-points) on 16 vCPUs (AMD EPYC), summing to 29 min.", "Our DFT code, r²SCAN single point, 6 runs (18 atoms, 36 k-points): 24 to 34 s each on 4 vCPUs (AMD EPYC), summing to 2.9 min.", "Our DFT code, r²SCAN DFPT permittivity and Born charges with their ground state (3 atoms, 8×8×8 k-mesh, 10×10×10 non-uniform k-mesh for the field's response in a reduced basis): 90 s on 4 vCPUs (AMD EPYC).", "phono3py and FourPhonon, phonon Boltzmann transport with three-phonon scattering and randomly sampled four-phonon processes, after a fit of force constants to given forces (3 atoms, 4,913 three-phonon q-points): 73 s on 16 vCPUs (AMD EPYC).", "Together these used 8.3 vCPU-hours."]}}